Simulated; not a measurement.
{"series": "Permittivity and gap: rutile TiO₂ with 2 M for Ti and 4 Ta for Ti in 12 formula units, in the lowest arrangement found, stress-free", "what_changes": "M", "about": "These values are gathered from the members' own records, and the series may have further members that aren't given here. A pair of members is compared in the methods that have both. The methods disagree on it if two put it in opposite orders, each by more than any stated margin, and it's otherwise too close to tell if one is within that margin. Signs are counted likewise. A percentage is null where the mean size is within the margin. Agreement between methods doesn't show that they're right.", "quantities": [{"quantity": "1000 over the mean static permittivity", "methods_and_checks": ["DFT in VASP at 0 K, in small ordered cells, from structures that the learned potential PET-MAD proposed. Each functional has its own relaxations. A ferroelectric cell's permittivity is that of one frozen domain. So a dopant or strain that makes it more polar can lower it here, and yet raise it at room temperature, by bringing the Curie point nearer. No such permittivity has a check against measurements. Of the checks against measurements that bear on such cells, r²SCAN+rVV10 passed 1 and missed 3, as the members' records say. It missed the check of changes with doping and alloying. A doped cell is one arrangement in one shape of cell, either of which can decide the sign of a change. Undoped rutile TiO₂ is much too soft here. Its permittivity in r²SCAN+rVV10 is about 270 along a and 440 along c, against a measured 90 and 167 at room temperature, and 115 and 251 at 4 K (Samara and Peercy). So it probably turns polar too readily with strain or dopants. In PBEsol even the stress-free crystal distorts, by its vibration at (½, ½, ¼), which the real one doesn't."], "members": [{"member": "Mg", "note": "As the cell repeats, its added Mg and Ta atoms form an endless network of sites under 4.7 Å apart.", "r²SCAN+rVV10": 8.6, "PBEsol": 5.2}, {"member": "Zn", "note": "As the cell repeats, its added Ta and Zn atoms form an endless network of sites under 4.7 Å apart.", "r²SCAN+rVV10": 8.5, "PBEsol": 6.2, "LDA": 10.2}], "agreement": {"margin": 0.3, "all methods": {"on_each_member's_sign": {"agree": 2, "disagree": 0}, "on_each_pair's_order": {"agree": 0, "disagree": 0, "too_close_to_tell": 1}}, "PBEsol against r²SCAN+rVV10": {"on_each_member's_sign": {"agree": 2, "disagree": 0}, "on_each_pair's_order": {"agree": 0, "disagree": 0, "too_close_to_tell": 1}, "mean_difference": -2.85, "mean_absolute_difference_as_percent_of_the_mean_size": 33.3, "mean_absolute_difference_in_changes_between_members_as_percent_of_their_mean_size": null}}}, {"quantity": "the permittivity between fields of ±1 MV/cm along the most polarisable axis", "methods_and_checks": ["DFT in VASP at 0 K, in small ordered cells, from structures that the learned potential PET-MAD proposed. Each functional has its own relaxations. Of the checks against measurements that bear on such cells, r²SCAN+rVV10 passed none and missed 1, as the members' records say. A doped cell is one arrangement in one shape of cell, either of which can decide the sign of a change."], "members": [{"member": "Mg", "note": "As the cell repeats, its added Mg and Ta atoms form an endless network of sites under 4.7 Å apart.", "r²SCAN+rVV10": 108.0, "PBEsol": 134.0}, {"member": "Zn", "note": "As the cell repeats, its added Ta and Zn atoms form an endless network of sites under 4.7 Å apart.", "r²SCAN+rVV10": 116.0, "PBEsol": 143.0, "LDA": 101.0}], "agreement": {"margin": 3.2, "all methods": {"on_each_member's_sign": {"agree": 2, "disagree": 0}, "on_each_pair's_order": {"agree": 1, "disagree": 0}}, "PBEsol against r²SCAN+rVV10": {"on_each_member's_sign": {"agree": 2, "disagree": 0}, "on_each_pair's_order": {"agree": 1, "disagree": 0}, "mean_difference": 26.5, "mean_absolute_difference_as_percent_of_the_mean_size": 23.7, "mean_absolute_difference_in_changes_between_members_as_percent_of_their_mean_size": 12.5}}}, {"quantity": "the gap, in eV", "methods_and_checks": ["DFT in VASP at 0 K, in small ordered cells, from structures that the learned potential PET-MAD proposed. Each functional has its own relaxations, but for the hybrids and any G₀W₀, which are on the r²SCAN+rVV10 structures. Of the checks against measurements that bear on such cells, HSE06 passed 1 and missed none, as the members' records say. A doped cell is one arrangement in one shape of cell, either of which can decide the sign of a change."], "members": [{"member": "Mg", "note": "As the cell repeats, its added Mg and Ta atoms form an endless network of sites under 4.7 Å apart.", "r²SCAN+rVV10": 2.55, "PBEsol": 2.15, "LDA": 2.15, "HSE06": 3.78, "dielectric-dependent hybrid": 3.65}, {"member": "Zn", "note": "As the cell repeats, its added Ta and Zn atoms form an endless network of sites under 4.7 Å apart.", "r²SCAN+rVV10": 2.59, "PBEsol": 2.2, "LDA": 2.2, "HSE06": 3.81, "dielectric-dependent hybrid": 3.61}], "agreement": {"margin": 0.02, "all methods": {"on_each_member's_sign": {"agree": 2, "disagree": 0}, "on_each_pair's_order": {"agree": 0, "disagree": 1}}, "PBEsol against r²SCAN+rVV10": {"on_each_member's_sign": {"agree": 2, "disagree": 0}, "on_each_pair's_order": {"agree": 1, "disagree": 0}, "mean_difference": -0.395, "mean_absolute_difference_as_percent_of_the_mean_size": 15.4, "mean_absolute_difference_in_changes_between_members_as_percent_of_their_mean_size": 25.0}, "LDA against r²SCAN+rVV10": {"on_each_member's_sign": {"agree": 2, "disagree": 0}, "on_each_pair's_order": {"agree": 1, "disagree": 0}, "mean_difference": -0.395, "mean_absolute_difference_as_percent_of_the_mean_size": 15.4, "mean_absolute_difference_in_changes_between_members_as_percent_of_their_mean_size": 25.0}, "HSE06 against r²SCAN+rVV10": {"on_each_member's_sign": {"agree": 2, "disagree": 0}, "on_each_pair's_order": {"agree": 1, "disagree": 0}, "mean_difference": 1.23, "mean_absolute_difference_as_percent_of_the_mean_size": 47.7, "mean_absolute_difference_in_changes_between_members_as_percent_of_their_mean_size": 25.0}, "dielectric-dependent hybrid against r²SCAN+rVV10": {"on_each_member's_sign": {"agree": 2, "disagree": 0}, "on_each_pair's_order": {"agree": 0, "disagree": 1}, "mean_difference": 1.06, "mean_absolute_difference_as_percent_of_the_mean_size": 41.2, "mean_absolute_difference_in_changes_between_members_as_percent_of_their_mean_size": 200.0}}}]}